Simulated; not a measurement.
{"material": "La(111) on TiN(110) (rock salt structure)", "family": "metal films on conducting carbides and nitrides", "design": {"metal": "La(111)", "substrate": "TiN(110)"}, "interface": "La(111) on TiN(110) (rock salt structure)", "metal_structure": "fcc", "model": "A clean film on a clean face, at 0 K. It is strained to a common cell with at least six of its atoms to a layer, and never to a smaller one or a multiple of that, even where the two lattices match, so it usually meets the face at many different sites. The work of adhesion is the work to part them, or twice the metal's surface energy if that is less. The contact angle follows from it by the Young–Dupré equation.", "method": "r²SCAN+rVV10 with PAW at 450 eV, in the DFT code. The learned potential PET-MAD searched for the face's reconstruction and the film's placing, and DFT relaxed the lowest that it found, with the ceramic's lower half held and the film's outer layers rigid. There is no dipole correction. Each material's crystal and surface energy, and an insulator's band edges, were calculated once beforehand, and aren't among this design's timed runs.", "check_against_measurements": {"summary": "The work of adhesion was compared with published wetting, mostly read at second hand (Samsonov 1980, Xiao 1996, Nicholas 1998, Frage 2002, and others). Nearly all is of liquid drops, whose works were divided by 0.78, the median ratio of the liquids' measured tensions to the calculated surface energies. Only six pairs on these crystals were scored, too few for a verdict. Changes between Ag, Cu, Co and Ni on TiN were 0.89 J/m² off, against 1.68 for predicting none. The one change of substrate was 2.7 J/m² off, against a single doubtful angle for Co on ZrN, so the least change is supported only for a change of metal. On TiN and TiC, Ag, Cu, Co and Sn came out 0.5 to 1.2 J/m² too high. Pairs that reacted in the laboratory or were disputed were left out, though some are allowed here, such as Co on TiC. The angle was not scored, and the height is unchecked. Those six are all on the rock salt structure. Two that were found later, Cu on Mo₂C and Ag on Ti₂SnC, were missed by 0.1 and 0.2 J/m². The second was calculated to wet fully, so its value is just twice silver's surface energy. The other structures are unchecked, as are films of Sb, Bi and compounds.", "properties": {"work of adhesion": {"bar": "missed, with an error in a change of 1.30 J/m² where at most 0.45 was allowed, on 4 independent changes where 8 were needed", "least_change_taken_as_resolved": "1.5 J/m²"}}}, "known_limit": "The work to part is the strained film's, while the metal's surface energy is the unstrained one. The contact angle, the cap on the work of adhesion and any interface energy therefore mix the two, and may be biased where the strain changes the film's area by over 5%, as it does in this cell. The size of that bias wasn't calculated.", "caution": "Some of these results are doubtful; see the notes after them.", "work_of_adhesion_J_per_m2": 1.7, "work_to_part_J_per_m2": 3.03, "work_to_part_before_sides_relax_J_per_m2": 3.8, "work_to_part_by_PET_MAD_J_per_m2": 3.08, "given_back_as_sides_relax_J_per_m2": {"film": 0.69, "ceramic": 0.08}, "contact_angle_degrees": 0, "metal_surface_energy_J_per_m2": 0.85, "ceramic_surface_energy_mean_of_both_faces_J_per_m2": 3.23, "first_layer_above_highest_ceramic_atom_angstrom": 2.03, "first_layer_to_nearest_ceramic_atom": {"La–Ti": {"least_angstrom": 3.09, "mean_angstrom": 3.15, "film_atoms": 8, "film_atoms_near_the_least": 8, "near_means_within_angstrom": 0.35}, "La–N": {"least_angstrom": 2.47, "mean_angstrom": 2.54, "film_atoms": 8, "film_atoms_near_the_least": 8, "near_means_within_angstrom": 0.35}}, "in_the_top_angstrom_of_a_cell_of_the_bare_face": "1 N and 1 Ti", "area_angstrom2": 101.0, "film_principal_strains": [0.0608, 0.0045], "angle_as_laid_between_film_shortest_in_plane_bond_and_face_shortest_repeat_degrees": 15.8, "k_mesh": [3, 3, 1], "structure_relaxed_by_PET_MAD": {"cell_angstrom": [[-8.963, -4.225, 0.0], [5.975, -8.45, 0.0], [0.0, 0.0, 29.539]], "elements": ["Ti", "Ti", "Ti", "Ti", "Ti", "Ti", "Ti", "Ti", "N", "N", "N", "N", "N", "N", "N", "N", "Ti", "Ti", "Ti", "Ti", "Ti", "Ti", "Ti", "Ti", "N", "N", "N", "N", "N", "N", "N", "N", "Ti", "Ti", "Ti", "Ti", "Ti", "Ti", "Ti", "Ti", "N", "N", "N", "N", "N", "N", "N", "N", "Ti", "Ti", "Ti", "Ti", "Ti", "Ti", "Ti", "Ti", "N", "N", "N", "N", "N", "N", "N", "N", "Ti", "Ti", "Ti", "Ti", "Ti", "Ti", "Ti", "Ti", "N", "N", "N", "N", "N", "N", "N", "N", "Ti", "Ti", "Ti", "Ti", "Ti", "Ti", "Ti", "Ti", "N", "N", "N", "N", "N", "N", "N", "N", "La", "La", "La", "La", "La", "La", "La", "La", "La", "La", "La", "La", "La", "La", "La", "La", "La", "La", "La", "La", "La", "La", "La", "La", "La", "La", "La", "La", "La", "La", "La", "La"], "positions_angstrom": [[-4.482, -2.113, 5.639], [-1.494, -6.338, 5.639], [-1.494, -2.113, 5.639], [1.494, -6.338, 5.639], [1.494, -2.113, 5.639], [-1.494, -10.564, 5.639], [4.481, -6.338, 5.639], [-4.482, -6.338, 5.639], [-4.482, -4.224, 5.5], [-1.494, -8.45, 5.5], [-1.494, -4.224, 5.5], [1.494, -8.45, 5.5], [1.494, -4.224, 5.5], [-7.469, -4.224, 5.5], [4.481, -8.45, 5.5], [-4.482, -8.45, 5.5], [-5.976, -4.225, 6.86], [-2.988, -8.45, 6.86], [-2.988, -4.225, 6.86], [-0.001, -8.45, 6.86], [-0.001, -4.225, 6.86], [5.974, -8.45, 6.86], [2.987, -8.45, 6.86], [2.987, -4.225, 6.86], [-0.0, -10.563, 6.949], [-2.988, -6.338, 6.949], [-2.988, -2.113, 6.949], [-0.0, -6.338, 6.949], [-0.0, -2.113, 6.949], [-2.988, -10.563, 6.949], [2.988, -6.338, 6.949], [-5.975, -6.338, 6.949], [-4.482, -2.112, 8.447], [-1.494, -6.338, 8.447], [-1.494, -2.112, 8.447], [1.494, -6.338, 8.447], [1.494, -2.112, 8.447], [-1.494, -10.563, 8.447], [4.481, -6.338, 8.447], [-4.482, -6.338, 8.447], [-4.482, -4.225, 8.447], [-1.494, -8.45, 8.447], [-1.494, -4.225, 8.447], [1.494, -8.45, 8.447], [1.494, -4.225, 8.447], [-7.469, -4.225, 8.447], [4.481, -8.45, 8.447], [-4.482, -8.45, 8.447], [-5.983, -4.223, 9.952], [-2.991, -8.451, 9.947], [-2.991, -4.222, 9.95], [-0.0, -8.451, 9.948], [-0.004, -4.227, 9.952], [-0.006, -0.002, 9.96], [2.989, -8.446, 9.958], [2.983, -4.222, 9.948], [-0.002, -10.563, 9.964], [-2.989, -6.336, 9.959], [-2.986, -2.109, 9.964], [0.002, -6.34, 9.962], [-0.002, -2.116, 9.965], [-2.989, -10.564, 9.962], [2.99, -6.334, 9.964], [-5.979, -6.335, 9.963], [1.496, -10.552, 11.52], [-1.503, -6.346, 11.514], [-1.497, -2.114, 11.532], [1.495, -6.335, 11.511], [1.479, -2.119, 11.524], [-1.511, -10.573, 11.524], [4.48, -6.333, 11.534], [-4.486, -6.322, 11.516], [-4.484, -4.214, 11.432], [-1.499, -8.46, 11.428], [-1.498, -4.233, 11.434], [1.501, -8.444, 11.442], [1.489, -4.23, 11.437], [-7.482, -4.235, 11.448], [4.482, -8.45, 11.456], [-4.482, -8.441, 11.427], [-5.98, -4.215, 12.83], [-2.991, -8.441, 12.814], [-2.99, -4.222, 12.822], [-0.008, -8.46, 12.82], [-0.013, -4.266, 12.837], [-0.009, -0.026, 12.855], [2.992, -8.426, 12.85], [2.992, -4.2, 12.82], [-0.012, -10.564, 12.962], [-2.989, -6.337, 12.971], [-3.004, -2.106, 12.975], [-0.018, -6.351, 12.968], [-0.004, -2.128, 12.986], [-2.991, -10.569, 12.984], [2.997, -6.323, 12.977], [-5.969, -6.33, 12.967], [-1.483, -10.996, 15.044], [-7.533, -14.355, 15.04], [-7.472, -10.53, 14.993], [-1.454, -15.069, 15.012], [1.506, -14.275, 15.042], [-4.541, -15.137, 15.009], [1.56, -18.471, 15.05], [-4.538, -19.507, 15.073], [-4.825, -12.806, 17.702], [-2.174, -10.367, 18.321], [-8.722, -12.224, 18.262], [-3.879, -16.971, 18.037], [-1.403, -14.076, 18.298], [-7.461, -15.736, 18.251], [-0.303, -17.758, 18.377], [2.283, -15.33, 18.286], [-6.606, -11.699, 21.019], [-3.992, -9.058, 21.019], [-1.377, -6.418, 21.019], [-5.485, -15.396, 21.019], [-2.871, -12.755, 21.019], [-0.257, -10.115, 21.019], [-1.751, -16.452, 21.019], [0.863, -13.812, 21.019], [-2.373, -10.643, 24.039], [-8.722, -12.227, 24.039], [-6.108, -9.586, 24.039], [-1.253, -14.34, 24.039], [1.361, -11.699, 24.039], [-4.987, -13.284, 24.039], [2.482, -15.396, 24.039], [-3.867, -16.98, 24.039]]}, "structure_relaxed_by_DFT": {"cell_angstrom": [[-8.963, -4.225, 0.0], [5.975, -8.45, 0.0], [0.0, 0.0, 29.539]], "elements": ["Ti", "Ti", "Ti", "Ti", "Ti", "Ti", "Ti", "Ti", "N", "N", "N", "N", "N", "N", "N", "N", "Ti", "Ti", "Ti", "Ti", "Ti", "Ti", "Ti", "Ti", "N", "N", "N", "N", "N", "N", "N", "N", "Ti", "Ti", "Ti", "Ti", "Ti", "Ti", "Ti", "Ti", "N", "N", "N", "N", "N", "N", "N", "N", "Ti", "Ti", "Ti", "Ti", "Ti", "Ti", "Ti", "Ti", "N", "N", "N", "N", "N", "N", "N", "N", "Ti", "Ti", "Ti", "Ti", "Ti", "Ti", "Ti", "Ti", "N", "N", "N", "N", "N", "N", "N", "N", "Ti", "Ti", "Ti", "Ti", "Ti", "Ti", "Ti", "Ti", "N", "N", "N", "N", "N", "N", "N", "N", "La", "La", "La", "La", "La", "La", "La", "La", "La", "La", "La", "La", "La", "La", "La", "La", "La", "La", "La", "La", "La", "La", "La", "La", "La", "La", "La", "La", "La", "La", "La", "La"], "positions_angstrom": [[-4.482, -2.113, 5.639], [-1.494, -6.338, 5.639], [-1.494, -2.113, 5.639], [1.494, -6.338, 5.639], [1.494, -2.113, 5.639], [-1.494, -10.564, 5.639], [4.481, -6.338, 5.639], [-4.482, -6.338, 5.639], [-4.482, -4.224, 5.5], [-1.494, -8.45, 5.5], [-1.494, -4.224, 5.5], [1.494, -8.45, 5.5], [1.494, -4.224, 5.5], [-7.469, -4.224, 5.5], [4.481, -8.45, 5.5], [-4.482, -8.45, 5.5], [-5.976, -4.225, 6.86], [-2.988, -8.45, 6.86], [-2.988, -4.225, 6.86], [-0.001, -8.45, 6.86], [-0.001, -4.225, 6.86], [5.974, -8.45, 6.86], [2.987, -8.45, 6.86], [2.987, -4.225, 6.86], [-0.0, -10.563, 6.949], [-2.988, -6.338, 6.949], [-2.988, -2.113, 6.949], [-0.0, -6.338, 6.949], [-0.0, -2.113, 6.949], [-2.988, -10.563, 6.949], [2.988, -6.338, 6.949], [-5.975, -6.338, 6.949], [-4.482, -2.112, 8.447], [-1.494, -6.338, 8.447], [-1.494, -2.112, 8.447], [1.494, -6.338, 8.447], [1.494, -2.112, 8.447], [-1.494, -10.563, 8.447], [4.481, -6.338, 8.447], [-4.482, -6.338, 8.447], [-4.482, -4.225, 8.447], [-1.494, -8.45, 8.447], [-1.494, -4.225, 8.447], [1.494, -8.45, 8.447], [1.494, -4.225, 8.447], [-7.469, -4.225, 8.447], [4.481, -8.45, 8.447], [-4.482, -8.45, 8.447], [-5.977, -4.223, 9.96], [-2.988, -8.454, 9.962], [-2.988, -4.224, 9.962], [0.001, -8.454, 9.959], [0.0, -4.228, 9.961], [-0.008, -0.001, 9.972], [2.994, -8.449, 9.972], [2.988, -4.225, 9.96], [-0.002, -10.564, 9.949], [-2.988, -6.338, 9.947], [-2.986, -2.109, 9.952], [0.0, -6.342, 9.95], [-0.004, -2.114, 9.952], [-2.992, -10.567, 9.952], [2.989, -6.337, 9.953], [-5.977, -6.335, 9.949], [1.498, -10.552, 11.501], [-1.497, -6.356, 11.506], [-1.497, -2.119, 11.511], [1.494, -6.333, 11.498], [1.489, -2.122, 11.501], [-1.503, -10.578, 11.506], [4.481, -6.33, 11.517], [-4.479, -6.322, 11.501], [-4.48, -4.215, 11.428], [-1.495, -8.464, 11.425], [-1.494, -4.237, 11.428], [1.504, -8.442, 11.445], [1.489, -4.226, 11.433], [-7.484, -4.236, 11.442], [4.48, -8.45, 11.449], [-4.481, -8.44, 11.426], [-5.976, -4.215, 12.799], [-2.99, -8.451, 12.796], [-2.984, -4.223, 12.793], [-0.006, -8.474, 12.797], [-0.011, -4.246, 12.808], [-0.01, -0.029, 12.821], [2.994, -8.424, 12.828], [2.991, -4.201, 12.797], [-0.01, -10.567, 12.949], [-2.986, -6.334, 12.955], [-2.999, -2.104, 12.965], [-0.02, -6.348, 12.96], [0.001, -2.12, 12.978], [-2.988, -10.578, 12.97], [2.994, -6.328, 12.976], [-5.96, -6.336, 12.95], [-1.49, -11.04, 15.042], [-7.517, -14.394, 15.004], [-7.519, -10.431, 14.948], [-1.431, -14.977, 14.981], [1.526, -14.276, 15.024], [-4.531, -15.127, 14.971], [1.559, -18.508, 15.017], [-4.538, -19.542, 15.035], [-4.837, -12.808, 17.694], [-2.234, -10.202, 18.354], [-8.491, -12.232, 18.28], [-3.84, -16.936, 18.071], [-1.366, -13.977, 18.387], [-7.602, -15.82, 18.256], [-0.271, -17.673, 18.29], [2.345, -15.328, 18.368], [-6.598, -11.69, 21.222], [-3.984, -9.049, 21.222], [-1.37, -6.408, 21.222], [-5.478, -15.387, 21.222], [-2.863, -12.746, 21.222], [-0.249, -10.105, 21.222], [-1.743, -16.443, 21.222], [0.871, -13.802, 21.222], [-2.365, -10.633, 24.242], [-8.714, -12.218, 24.242], [-6.1, -9.577, 24.242], [-1.245, -14.33, 24.242], [1.369, -11.69, 24.242], [-4.98, -13.274, 24.242], [2.49, -15.387, 24.242], [-3.859, -16.971, 24.242]]}, "work_of_adhesion_is_capped": "The calculated work to part is larger than the metal's own work of cohesion, so the work of adhesion is the latter. The work to part is the interface's, and a margin of under about 0.1 J/m² doesn't settle which would break first.", "notes_on_the_results": {"warnings": ["The first layer's atoms have moved sideways against one another by 1.3 Å in rms, so that layer has turned or rearranged under the rest of the film, and the results are for that structure. In PET-MAD this placing takes 3.08 J/m² to part, against a median of 3.06 for all 16."]}, "run_times": ["search of a film's placings with PET-MAD (128 atoms): 130 s on 16 vCPUs (AMD EPYC).", "r²SCAN+rVV10 relaxation of a slab, 6 runs (32 to 128 atoms): 43 to 935 s each on 16 vCPUs (AMD EPYC, Intel Xeon)."]}